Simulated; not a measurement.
{"formula": "Ba3SrBi2S", "space_group": "Immm", "property": "orbital make-up of the electronic states", "method": {"name": "r²SCAN+rVV10, with Löwdin's projections of the states", "program": "our DFT code", "known_error": "In our tests on 61 crystals, our DFT code and VASP agreed within 0.05 eV on a centre and 1 point on a share nine times in ten, but another choice of orbitals often changes a share by 10 to 60% of itself, and typically moves a centre by 0.1 eV, or by 0.3 for an early metal's d and 0.7 for a metal's p."}, "notes": ["Our DFT code projects the states on free atoms' orbitals, made orthogonal by Löwdin's method, and our own script averages over energy, so counts and shares are approximate.", "A shell's centre is the mean energy of the middle 80% of its filled states, over all its element's atoms, and its marks are the means around their 10% and 90% points. Its count includes its share of the bonds, so a formally empty shell has one too.", "Energies are from the valence-band top, and states are counted down to −17 eV. A shell may have gaps between its marks, so its centre is a mean and needn't be a level. Weight in a distant band can pull a mark far out, and the centre too.", "The shares of the highest filled and the lowest empty state are means over any states that are degenerate with them. Those within 0.3 eV can differ, since a flatter band nearby can outweigh that state.", "The rest of the states lies in shells that aren't named, such as most elements' outer s, or in no orbital, as between the atoms. Most metals' empty p shells aren't projected on, so their neighbours' counts and shares take in part of that weight.", "The empty d shells of Ba and Sr are projected on for the shares, and not for the counts.", "The d shells of Ba and Sr are wide enough to take in part of the neighbours' states, so their weight in the filled states can be too high.", "These states are calculated without spin–orbit coupling, which would split Ba 5p and Bi 6p, and could mix or swap the make-up of the band edges.", "The remaining notes are on the crystal's structure and ground state.", "The ground state's two gaps alone don't show whether spin–orbit coupling has inverted the bands.", "Without spin–orbit coupling, the gap in r²SCAN+rVV10 of a compound of Pb, Bi or Po can be far wider than the real one, as it is in PbTe and Bi₂Te₃.", "With spin–orbit coupling a gap in r²SCAN+rVV10 is usually too narrow, unless the bands are inverted, so it needn't be nearer the real one than the gap without."], "structure": {"cell": {"a": 5.567, "b": 5.757, "c": 18.362}, "sites": [["Ba", "2a", 0, 0, 0], ["Ba", "4j", 0.5, 0, 0.324], ["Sr", "2c", 0.5, 0.5, 0], ["Bi", "4j", 0.5, 0, 0.1323], ["S", "2d", 0.5, 0, 0.5]], "relaxed_in": "r²SCAN+rVV10", "starting_structure": "a calculated one from the Alexandria database"}, "values": {"filled_shells": {"Ba 5p": {"electrons_per_atom": 6.0, "centre_eV": -13.86, "lower_mark_eV": -14.2, "upper_mark_eV": -12.9}, "Bi 6s": {"electrons_per_atom": 1.9, "centre_eV": -9.45, "lower_mark_eV": -9.6, "upper_mark_eV": -9.4}, "Bi 6p": {"electrons_per_atom": 4.9, "centre_eV": -0.94, "lower_mark_eV": -1.6, "upper_mark_eV": -0.4}, "S 3p": {"electrons_per_atom": 5.5, "centre_eV": -3.43, "lower_mark_eV": -4.1, "upper_mark_eV": -2.3}}, "shares_within_0.3_eV_of_the_valence_band_top_percent": {"Bi 6p": 78, "Ba 5d": 13, "Sr 4d": 2, "S 3p": 2, "the rest": 5}, "shares_within_0.3_eV_of_the_conduction_band_bottom_percent": {"Ba 5d": 74, "Sr 4d": 8, "Bi 6p": 4, "Bi 6s": 2, "the rest": 11}, "shares_of_the_highest_filled_state_percent": {"Bi 6p": 79, "Ba 5d": 11, "S 3p": 5, "Bi 6s": 1, "the rest": 3}, "shares_of_the_lowest_empty_state_percent": {"Ba 5d": 84, "Sr 4d": 9, "the rest": 7}}, "ground_state": {"method": "r²SCAN+rVV10", "program": "our DFT code", "energy_above_hull_meV_per_atom": 79, "magnetic_order": "none"}, "notes_on_the_results": {"notes": ["The highest energy at which Ba 5p holds most of the states is −13.16 eV, and the next band begins 0.05 eV above that."]}, "run_times": {"this_property": ["Our DFT code, r²SCAN+rVV10 single point with density of states, 2 runs (7 atoms, 6×6×6 k-mesh, 11×11×11 k-mesh for the density of states): 25 to 27 s each on 16 vCPUs (AMD EPYC).", "Of these, the runs added for the analysis of the shells (methods run: r²SCAN+rVV10) used 6.7 vCPU-minutes.", "Of these, the runs added for the analysis of the band edges (methods run: r²SCAN+rVV10) used 7.2 vCPU-minutes.", "A calculation may also rest on runs that weren't added for it."]}}